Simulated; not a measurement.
{"formula": "Ta2PtSe4S2", "space_group": "C2/m", "property": "electric field gradients and quadrupole couplings", "method": {"name": "r²SCAN+rVV10", "program": "dft", "known_error": "In our tests on 74 crystals, 83 quadrupole couplings of various elements lay typically 10% from the measured ones, and within 25% four times in five, though small ones can be far off."}, "notes": ["The gradients are for atoms at rest. Vzz is the tensor's principal value of largest size. A coupling is the size of eQVzz/h, for the isotope's tabulated quadrupole moment Q (Stone, IAEA, INDC(NDS)-0833, 2021). A site's number counts its element's sites in the structure's order.", "Spin–orbit coupling is left out, which can move the gradients at and beside Pt and Ta. In our tests it moved some heavy elements' by next to nothing, and Bi's in Bi₂Se₃ by over half."], "caution": "Some of these results are doubtful; see the notes after them.", "structure": {"cell": {"a": 12.546, "b": 3.358, "c": 10.329, "beta": 117.07}, "sites": [["Pt", "2a", 0, 0, 0], ["Ta", "4i", 0.3157, 0, 0.7015], ["Se", "4i", 0.0085, 0, 0.2424], ["Se", "4i", 0.2191, 0, 0.1284], ["S", "4i", 0.3314, 0, 0.4589]], "relaxed_in": "r²SCAN+rVV10", "starting_structure": "a calculated one from the Open Quantum Materials Database"}, "values": {"sites": {"Pt": {"Vzz_1e21_V_per_m2": null}, "Ta": {"Vzz_1e21_V_per_m2": 10.5, "asymmetry": 0.98, "isotope": "181Ta", "quadrupole_coupling_size_MHz": 804, "highest_NQR_line_MHz": 155}, "Se1": {"Vzz_1e21_V_per_m2": 14.3, "asymmetry": 0.77}, "Se2": {"Vzz_1e21_V_per_m2": 13.6, "asymmetry": 0.12}, "S": {"Vzz_1e21_V_per_m2": -1.82, "asymmetry": 0.76, "Vzz_axis": "at 72° to its shortest bond (to Ta)", "isotope": "33S", "quadrupole_coupling_size_MHz": 3.06, "highest_NQR_line_MHz": 1.67}}}, "ground_state": {"method": "r²SCAN+rVV10", "program": "dft", "energy_above_hull_meV_per_atom": 14, "magnetic_order": "none"}, "notes_on_the_results": {"notes": ["In 10²¹ V/m², Vzz comes out as +6.77 (asymmetry 0.31) at Pt. That isn't given as a value, since it's what is left of large parts that cancel, on which our codes have disagreed.", "By Löwdin's projections, S's p orbital along the axis of Vzz holds 1.55 electrons, and the two across it 1.47 each on average. These counts move charge from anions to cations, so they compare only between sites with like neighbours, and to about 0.03 electron. In our tests an imbalance of under 0.2 electron followed the gradient poorly.", "At Ta, Se1 and Se2, a coarser mesh of k-points may change the gradient by up to a quarter, or by 0.04 × 10²¹ V/m² where it is small.", "Where the asymmetry is near 1, Vzz's sign and axis say little."]}, "run_times": {"this_property": ["r²SCAN+rVV10 single point with electric field gradients, 2 runs (9 atoms): 23 s (1,152 k-points) and 32 s (2,100 k-points) on 16 vCPUs (AMD EPYC).", "r²SCAN+rVV10 single point (9 atoms, 432 k-points): 17 s on 16 vCPUs (AMD EPYC).", "Together these used 19 vCPU-minutes."]}}